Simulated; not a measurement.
{"formula": "Ca4MgSi2N6", "space_group": "Fddd", "property": "point defect", "of": {"defect": "La on Ca's site", "site": ["Ca", "16g", 0.125, 0.125, 0.4729]}, "method": {"name": "HSE06 supercell at one k-point, with the atoms held where r²SCAN left them after a search in PBEsol, and corrected for its size", "program": "VASP 6.6.1, with our DFT code for the band gap and the permittivities, and pydefect 0.10.1 for the correction"}, "notes": ["VASP then ran HSE06 on five of the defect's structures and on the perfect cell, with the atoms held. Those are the states that were stable in r²SCAN or might become so, with any other spin that lay lowest in PBEsol but that neither of the two could hold, and the hybrid hasn't tested any other charge. The valence-band top is the perfect cell's highest level, moved by r²SCAN's step from its k-point to the true top, and the gap of 3.6 eV is HSE06's by our DFT code.", "Where La has a partly filled d or f shell, its levels are less sure, since its structures and spins come from semilocal functionals, and a hybrid too can misplace such a shell.", "Each charge's spin was chosen at a k-point that splits degenerate levels, and in PBEsol unless another came close there, so a higher one may be the true one. Only the nearest neighbours are listed, so longer bonds may be left out.", "The remaining notes are on the crystal's structure and ground state.", "The gap in r²SCAN is typically 20 to 30% too narrow, by our tests."], "caution": "Some of these results are doubtful; see the notes after them.", "values": {"host_band_gap_eV": 3.65, "stable_charges": null, "transition_levels": [{"charges": "+1/0", "above_valence_band_eV": null, "below_conduction_band_eV": null}, {"charges": "0/-1", "above_valence_band_eV": null, "below_conduction_band_eV": null}]}, "structure": {"origin_choice": 2, "cell": {"a": 7.559, "b": 9.624, "c": 19.273}, "sites": [["Ca", "16g", 0.125, 0.125, 0.2876], ["Ca", "16g", 0.125, 0.125, 0.4729], ["Mg", "8a", 0.125, 0.125, 0.125], ["Si", "16e", 0.4682, 0.125, 0.125], ["N", "16f", 0.125, 0.4852, 0.125], ["N", "32h", 0.0884, 0.371, 0.4481]], "relaxed_in": "r²SCAN", "starting_structure": "a guess, made by putting other elements into another crystal's structure, and relaxing or resizing it with learned potentials"}, "ground_state": {"method": "r²SCAN", "program": "our DFT code", "energy_above_hull_meV_per_atom": 0, "magnetic_order": "none"}, "notes_on_the_results": {"notes": ["Charges from +1 to −3 were calculated, in a supercell of 78 atoms whose images lie 9.6 Å apart. There, at one mean-value k-point, away from Γ, VASP relaxed 22 defect structures with PBEsol, and then, with r²SCAN, the best at each charge that the defect held. A relaxation stops, often at its first step in the second functional, once it is predicted to gain under 4 meV more in the first or 8 meV in the second, and that gain is counted. One that runs out of steps may have up to 50 meV left. The size correction (after Kumagai and Oba) uses a static permittivity of 13 to 35 by axis. Of two sites it is on the one that is lowest at a charge of +1, by 0.02 eV in PBEsol. Its other charges were started only there, and on another site its levels may differ.", "The study in r²SCAN has these doubts. At a charge of 0 the electron settles on La, whose empty 4f levels r²SCAN puts too low, so that charge's energy and levels aren't settled. The hybrid ran only on its structures, so a level beside a charge of 0 isn't settled here either.", "As the Fermi level rises through the gap, the defect's charge seems to go from +1 to 0, then −1. (+1/0) isn't settled: at a charge of 0, the study in r²SCAN, with self-interaction taken out, traps its electron, and the hybrid binds it less than that study does, and by under 0.6 eV if at all, on a structure from that study. Whatever that state's energy, the charges +1 and −1 cross 3.49 eV above the valence-band top and 0.15 eV below the conduction-band bottom, so the donor level is at least that deep. (0/−1) isn't settled: at a charge of 0, the study in r²SCAN, with self-interaction taken out, traps its electron, and the hybrid binds it less than that study does, and by under 0.6 eV if at all, on a structure from that study. The charge of −1 may not be stable at all, since the state at a charge of 0 may lie lower.", "Counting from the valence-band top, the study from r²SCAN's energies, in the same gap, has (+1/0) at 3.02 eV. That study's energy at a charge of 0 isn't plain r²SCAN's, whose self-interaction tends to spread a carrier. The trapped electron's energy is taken from its orbital, as calculated in the same structure without that carrier. Not all of that study's levels are settled.", "At a charge of +1, it has 6 N at 2.47 to 2.86 Å, where Ca had 6 N at 2.43 to 2.87 Å. At a charge of −1, with two unpaired electrons and 52% of the atoms' spin on one La, it has 6 N at 2.51 to 2.88 Å, where Ca had 6 N at 2.43 to 2.87 Å.", "With self-interaction taken out, the study in r²SCAN traps an electron 0.62 eV from the conduction-band bottom, at a charge of 0. Methods can differ by half an eV or more on such a carrier, even on one structure.", "These further numbers aren't settled. A state at a charge of 0 isn't counted, since a carrier is bound less than in r²SCAN with its self-interaction taken out. If it is counted, then by HSE06's own states, at +1, 0, −1 and −2, (+1/0) lies 0.27 eV below the conduction-band bottom, and (0/−1) lies 0.04 eV below the conduction-band bottom.", "No starting structure put a second electron into the first one's distortion, so a state with two may lie lower than any here, which would deepen its level or add one.", "HSE06 often makes so wide a gap too narrow, by a few tenths of an eV or, in the widest, by over 2 eV, so levels may lie further from one edge or both than is given, and one just inside the true gap may be missed."], "on_the_method": {"known_error": "Twenty donors' levels were 0.13 eV from measured ones on average, but the eight deeper than 0.1 eV were 0.3 off and the worst 1.2."}}, "run_times": {"this_property": ["Our DFT code, r²SCAN single point (26 atoms, 32 k-points): 11 s on 4 vCPUs (AMD EPYC).", "Our DFT code, HSE06 single point with band energies (26 atoms, 3×3×3 k-mesh, bands at 4 k-points): 97 s on 16 vCPUs (AMD EPYC).", "Our DFT code, r²SCAN single point with band energies (26 atoms, 63 k-points, bands at 4 k-points): 18 s on 4 vCPUs (AMD EPYC).", "Our DFT code, r²SCAN DFPT Γ-point phonons, permittivity and Born charges with their ground state (26 atoms, 32 k-points, further k-points of its own for the field's response): 43 s on 16 vCPUs (AMD EPYC).", "pydefect, finite-size charge corrections, 34 runs: 2 to 6 s each on 4 vCPUs (AMD EPYC), summing to 1.7 min.", "Its runs, timed or not, include those on the perfect crystal, and the semilocal search for the defect's structures."]}}